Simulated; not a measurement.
{"series": "the step X–H + H in a bond of the channel → bare X + H₂, in a cell of charge −1 (X is the site's own atom), at the dangling bonds in a stack of SiO₂ on Si(001)", "what_changes": "the site", "about": "These values are gathered from the members' own records, and the series may have further members that aren't given here. A pair of members is compared in the methods that have both. The methods disagree on it if two put it in opposite orders, each by more than any stated margin, and it's otherwise too close to tell if one is within that margin. Signs are counted likewise. A percentage is null where the mean size is within the margin. Agreement between methods doesn't show that they're right.", "quantities": [{"quantity": "the barrier from the start, in eV", "methods_and_checks": ["Plane-wave PAW DFT, with waves that fade out about a cutoff of 510 eV and end at 561, the one k-point (¼, ¼, ¼) and 0.01 eV of Gaussian smearing. A learned potential proposed each route, and r²SCAN and HSE06 each relaxed its ends and its elastic band, unless a member's note says otherwise. The other hybrids are single points on HSE06's path, and the other functionals on r²SCAN's. Each member has its own lowest route, so the partner atoms can differ, as well as what the series changes. A route has a start and an end. Each is this route's own local minimum, with the reactants or the products side by side, and their lowest form can lie well under it. A site alone was relaxed once from the clean stack's structure, with no search for lower forms. Against 10 measured activation energies of H₂'s reaction with dangling bonds and of the H's loss, with zero-point terms, HSE06 was 0.35 eV off on average (16% of their size). That missed our marks, but beat predicting no change between like cases. The others' mean misses were: HISS 0.36 eV (17%), r²SCAN 0.39 eV (18%). At the Si and Ge of a channel, its barriers counted from H₂ in the gas were on average 0.33 eV too low (21%), and its energies to free an H atom 0.48 eV too high (18%). Some of the measured barriers count from H₂ dissolved in the oxide, which could move that first error by 0.1 eV (6%) either way. Those are all in Si, SiGe, SiC or SiO₂, and no other material's, passivant's or step's energy was checked. For SiO₂ on Si(001), the HSE06 barrier for holes from Si into amorphous SiO₂, as a mean over its interfaces, is 0.74 eV (17%) under the median of 4 laboratories' measurements. For SiO₂ on Si(001), the HSE06 barrier for electrons from the valence edge of Si into amorphous SiO₂, as a mean over its interfaces, is 0.49 eV (12%) under the median of 2 laboratories' measurements."], "members": [{"member": "a dangling bond on Si, backed by three Si (a centre of the Pb family), at H132, 0.9 Å into the Si from interface 1, Si(001) under SiO₂", "note": "In HSE06 and r²SCAN H260 starts on Si124 alone, and not midway in a bond. In r²SCAN another route's start, with the reactants placed otherwise, lies 0.19 eV under this one's, so the barrier from there is that much higher.", "HSE06": 0.39, "HISS": 0.54, "r²SCAN": 0.31}, {"member": "a dangling bond on Si, backed by three Si, at H137, 0.7 Å into the Si from interface 2, Si(001) under SiO₂", "note": "In HSE06 and r²SCAN H260 starts on Si10 alone, and not midway in a bond.", "HSE06": 0.84, "HISS": 1.02, "r²SCAN": 0.77}], "agreement": {"margin": 0.05, "all methods": {"on_each_member's_sign": {"agree": 2, "disagree": 0}, "on_each_pair's_order": {"agree": 1, "disagree": 0}}, "HISS against HSE06": {"on_each_member's_sign": {"agree": 2, "disagree": 0}, "on_each_pair's_order": {"agree": 1, "disagree": 0}, "mean_difference": 0.165, "mean_absolute_difference_as_percent_of_the_mean_size": 26.8, "mean_absolute_difference_in_changes_between_members_as_percent_of_their_mean_size": 6.7}, "r²SCAN against HSE06": {"on_each_member's_sign": {"agree": 2, "disagree": 0}, "on_each_pair's_order": {"agree": 1, "disagree": 0}, "mean_difference": -0.075, "mean_absolute_difference_as_percent_of_the_mean_size": 12.2, "mean_absolute_difference_in_changes_between_members_as_percent_of_their_mean_size": 2.2}}}, {"quantity": "the reverse barrier, in eV", "methods_and_checks": ["Plane-wave PAW DFT, with waves that fade out about a cutoff of 510 eV and end at 561, the one k-point (¼, ¼, ¼) and 0.01 eV of Gaussian smearing. A learned potential proposed each route, and r²SCAN and HSE06 each relaxed its ends and its elastic band, unless a member's note says otherwise. The other hybrids are single points on HSE06's path, and the other functionals on r²SCAN's. Each member has its own lowest route, so the partner atoms can differ, as well as what the series changes. A route has a start and an end. Each is this route's own local minimum, with the reactants or the products side by side, and their lowest form can lie well under it. A site alone was relaxed once from the clean stack's structure, with no search for lower forms. Against 10 measured activation energies of H₂'s reaction with dangling bonds and of the H's loss, with zero-point terms, HSE06 was 0.35 eV off on average (16% of their size). That missed our marks, but beat predicting no change between like cases. The others' mean misses were: HISS 0.36 eV (17%), r²SCAN 0.39 eV (18%). At the Si and Ge of a channel, its barriers counted from H₂ in the gas were on average 0.33 eV too low (21%), and its energies to free an H atom 0.48 eV too high (18%). Some of the measured barriers count from H₂ dissolved in the oxide, which could move that first error by 0.1 eV (6%) either way. Those are all in Si, SiGe, SiC or SiO₂, and no other material's, passivant's or step's energy was checked. For SiO₂ on Si(001), the HSE06 barrier for holes from Si into amorphous SiO₂, as a mean over its interfaces, is 0.74 eV (17%) under the median of 4 laboratories' measurements. For SiO₂ on Si(001), the HSE06 barrier for electrons from the valence edge of Si into amorphous SiO₂, as a mean over its interfaces, is 0.49 eV (12%) under the median of 2 laboratories' measurements."], "members": [{"member": "a dangling bond on Si, backed by three Si (a centre of the Pb family), at H132, 0.9 Å into the Si from interface 1, Si(001) under SiO₂", "note": "In HSE06 and r²SCAN H260 starts on Si124 alone, and not midway in a bond. In r²SCAN another route's start, with the reactants placed otherwise, lies 0.19 eV under this one's, so the barrier from there is that much higher.", "HSE06": 0.54, "HISS": 0.65, "r²SCAN": 0.52}, {"member": "a dangling bond on Si, backed by three Si, at H137, 0.7 Å into the Si from interface 2, Si(001) under SiO₂", "note": "In HSE06 and r²SCAN H260 starts on Si10 alone, and not midway in a bond.", "HSE06": 0.99, "HISS": 1.1, "r²SCAN": 0.95}], "agreement": {"margin": 0.05, "all methods": {"on_each_member's_sign": {"agree": 2, "disagree": 0}, "on_each_pair's_order": {"agree": 1, "disagree": 0}}, "HISS against HSE06": {"on_each_member's_sign": {"agree": 2, "disagree": 0}, "on_each_pair's_order": {"agree": 1, "disagree": 0}, "mean_difference": 0.11, "mean_absolute_difference_as_percent_of_the_mean_size": 14.4, "mean_absolute_difference_in_changes_between_members_as_percent_of_their_mean_size": 0.0}, "r²SCAN against HSE06": {"on_each_member's_sign": {"agree": 2, "disagree": 0}, "on_each_pair's_order": {"agree": 1, "disagree": 0}, "mean_difference": -0.03, "mean_absolute_difference_as_percent_of_the_mean_size": 3.9, "mean_absolute_difference_in_changes_between_members_as_percent_of_their_mean_size": 4.4}}}, {"quantity": "the reaction energy, in eV", "methods_and_checks": ["Plane-wave PAW DFT, with waves that fade out about a cutoff of 510 eV and end at 561, the one k-point (¼, ¼, ¼) and 0.01 eV of Gaussian smearing. A learned potential proposed each route, and r²SCAN and HSE06 each relaxed its ends and its elastic band, unless a member's note says otherwise. The other hybrids are single points on HSE06's path, and the other functionals on r²SCAN's. Each member has its own lowest route, so the partner atoms can differ, as well as what the series changes. A route has a start and an end. Each is this route's own local minimum, with the reactants or the products side by side, and their lowest form can lie well under it. A site alone was relaxed once from the clean stack's structure, with no search for lower forms. Against 10 measured activation energies of H₂'s reaction with dangling bonds and of the H's loss, with zero-point terms, HSE06 was 0.35 eV off on average (16% of their size). That missed our marks, but beat predicting no change between like cases. The others' mean misses were: HISS 0.36 eV (17%), r²SCAN 0.39 eV (18%). At the Si and Ge of a channel, its barriers counted from H₂ in the gas were on average 0.33 eV too low (21%), and its energies to free an H atom 0.48 eV too high (18%). Some of the measured barriers count from H₂ dissolved in the oxide, which could move that first error by 0.1 eV (6%) either way. Those are all in Si, SiGe, SiC or SiO₂, and no other material's, passivant's or step's energy was checked. For SiO₂ on Si(001), the HSE06 barrier for holes from Si into amorphous SiO₂, as a mean over its interfaces, is 0.74 eV (17%) under the median of 4 laboratories' measurements. For SiO₂ on Si(001), the HSE06 barrier for electrons from the valence edge of Si into amorphous SiO₂, as a mean over its interfaces, is 0.49 eV (12%) under the median of 2 laboratories' measurements."], "members": [{"member": "a dangling bond on Si, backed by three Si (a centre of the Pb family), at H132, 0.9 Å into the Si from interface 1, Si(001) under SiO₂", "note": "In HSE06 and r²SCAN H260 starts on Si124 alone, and not midway in a bond. In r²SCAN another route's start, with the reactants placed otherwise, lies 0.19 eV under this one's, so the barrier from there is that much higher.", "HSE06": -0.15, "HISS": -0.11, "r²SCAN": -0.21}, {"member": "a dangling bond on Si, backed by three Si, at H137, 0.7 Å into the Si from interface 2, Si(001) under SiO₂", "note": "In HSE06 and r²SCAN H260 starts on Si10 alone, and not midway in a bond.", "HSE06": -0.15, "HISS": -0.07, "r²SCAN": -0.18}], "agreement": {"margin": 0.05, "all methods": {"on_each_member's_sign": {"agree": 2, "disagree": 0}, "on_each_pair's_order": {"agree": 0, "disagree": 0, "too_close_to_tell": 1}}, "HISS against HSE06": {"on_each_member's_sign": {"agree": 2, "disagree": 0}, "on_each_pair's_order": {"agree": 0, "disagree": 0, "too_close_to_tell": 1}, "mean_difference": 0.06, "mean_absolute_difference_as_percent_of_the_mean_size": 40.0, "mean_absolute_difference_in_changes_between_members_as_percent_of_their_mean_size": null}, "r²SCAN against HSE06": {"on_each_member's_sign": {"agree": 2, "disagree": 0}, "on_each_pair's_order": {"agree": 0, "disagree": 0, "too_close_to_tell": 1}, "mean_difference": -0.045, "mean_absolute_difference_as_percent_of_the_mean_size": 30.0, "mean_absolute_difference_in_changes_between_members_as_percent_of_their_mean_size": null}}}]}